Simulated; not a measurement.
{"formula": "K2CuBr5", "space_group": "I4mm", "property": "relaxed structure and formation energy", "method": {"name": "r²SCAN+rVV10", "program": "dft"}, "notes": ["A learned potential took the relaxation's first steps, and DFT finished it. No distortion of lower symmetry was looked for, except any that an order of spins or orbitals brings, so the crystal may be unstable against one.", "The hull is built from a list of measured and predicted phases of these elements, in the same method. Most of those were relaxed by a learned potential and then loosely by DFT, which in a few left the potential's cell as it was.", "In our tests the cohesive energies of 22 transition metals missed by 0.4 eV per atom on average, and a compound carries its elements' errors in proportion.", "A label such as Br1 counts that element's sites, in the structure's order.", "The formation energy is relative to bcc K, fcc Cu and solid Br₂.", "Our list of phases has no other structure of this formula, so none was compared."], "caution": "Some of these results are doubtful; see the notes after them.", "values": {"formation_energy_eV_per_atom": -1.119, "energy_above_hull_meV_per_atom": 42, "cohesive_energy_eV_per_atom": 2.79, "band_gap_eV": 0.41, "gap_is_direct": false, "least_direct_gap_eV": 0.54, "density_g_per_cm3": 3.67, "volume_Å3_per_atom": 30.6, "magnetic_order": "none", "dimensions_of_bonding": 3, "is_polar": true, "nearest_neighbours_Å": {"Cu–Br": 2.38, "K–Br": 3.42}, "neighbours": {"K": "10 Br (4 at 3.42, 4 at 3.46 and 2 at 3.85 Å)", "Cu": "5 Br (4 at 2.38 and 1 at 2.64 Å) [CuBr₅ square pyramid]", "Br1": "1 Cu at 2.64 Å and 4 K at 3.85 Å", "Br2": "1 Cu at 2.38 Å and 4 K (2 at 3.42 and 2 at 3.46 Å)"}, "lowest_mixture_of_other_formulas": [{"formula": "KCuBr3", "space_group": "P2_1/c", "share_of_atoms": 0.625, "formation_energy_eV_per_atom": -1.048, "structure_is_by_analogy": true}, {"formula": "KBr3", "space_group": "Pnma", "share_of_atoms": 0.25, "formation_energy_eV_per_atom": -1.036, "structure_is_by_analogy": true}, {"formula": "KBr", "space_group": "Fm-3m", "share_of_atoms": 0.125, "formation_energy_eV_per_atom": -1.979, "structure_is_from": "the Materials Project"}], "energy_above_that_mixture_meV_per_atom": 42}, "structure": {"cell": {"a": 7.541, "c": 8.609}, "sites": [["K", "4b", 0, 0.5, 0], ["Cu", "2a", 0, 0, 0.2164], ["Br", "2a", 0, 0, 0.9092], ["Br", "8c", 0.2215, 0.2215, 0.253]], "relaxed_in": "r²SCAN+rVV10", "before_relaxation": {"source": "a calculated one from the Alexandria database", "space_group": "I4mm", "cell": {"a": 7.683, "c": 8.923}, "sites": [["K", "4b", 0, 0.5, 0], ["Cu", "2a", 0, 0, 0.2166], ["Br", "2a", 0, 0, 0.9075], ["Br", "8c", 0.2199, 0.2199, 0.2532]]}}, "notes_on_the_results": {"notes": ["With a gap as narrow as this crystal's, r²SCAN+rVV10 can put the wrong valley lowest, as it does in Ge.", "No moments survive from a start with parallel spins.", "The band gap is indirect, from the zone-boundary point k = (0.5, 0, 0.5) to the zone-boundary point k = (0, 0, 1). The least direct gap lies at the zone-boundary point k = (0.5, 0.5, 0). Here k is in the reciprocal axes of the conventional cell.", "In r²SCAN+rVV10, a gap as narrow as this crystal's is often half the real one, or less."], "on_the_method": {"known_error": "On compounds with a large volume per atom in our tests, it missed measured formation enthalpies by 0.06 eV per atom and volumes by 1.7% on average. Its competing phases and elements may have used any of our builds. Put on one zero, their energies agreed within 0.13 meV per atom in nine of ten, but about one magnetic run in fifty ended in another state."}}, "run_times": {"relaxation_and_ground_state": ["The learned potential PET-MAD, first guess at the structure, which DFT may not use (8 atoms): 11 s on 4 vCPUs (Intel Xeon).", "r²SCAN+rVV10 single point, 3 runs (8 atoms): from 15 s (45 k-points, spin-polarised) to 16 s (192 k-points) on 4 vCPUs (AMD EPYC), summing to 46 s.", "r²SCAN+rVV10 relaxation (8 atoms, 72 k-points, 6 steps): 20 s on 4 vCPUs (AMD EPYC).", "r²SCAN+rVV10 single point with band energies, 2 runs (8 atoms, 5×5×5 k-mesh): 13 s (bands at 12 k-points) and 21 s (bands at 60 k-points) on 4 vCPUs (AMD EPYC).", "Together these used 7.4 vCPU-minutes."]}}